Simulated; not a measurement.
{"material": "amorphous ZrO₂", "defect": "interstitial Ni", "method": "These results are calculated by density functional theory, in the hybrid HSE06 unless a key names another functional. The film is modelled by 6 periodic cells, with no surface, which were chosen from 12 for a low energy and a wide gap. First the learned potential PET-MAD-S 1.6 quenched them from the melt at about 70 K/ps, with springs to keep hot anions from pairing. r²SCAN then aged each by keeping whichever of over 100 local disturbances lowered it, and r²SCAN+rVV10 relaxed it to zero stress. Plain r²SCAN then relaxed its atoms once more. Each site is a random hollow of a cell. The film only relaxes about the defect, and isn't melted or annealed with it, so an impurity that was there during growth may be bonded otherwise. The search can move the defect by a bond or more, and to another place at each charge. Our plane-wave PAW DFT code relaxed each charge at fixed volume and spin, first in r²SCAN (500 eV) from distorted starts and from the neighbouring charges' structures, and then in HSE06 (450 eV) from the best of those, and at some sites also from the bond that two holes make in the cell with nothing added, at Γ. Spin–orbit coupling and zero-point motion are left out. Charged cells have Kumagai and Oba's correction, and vertical levels that of Gake et al., both in our own code, with the film's dielectric constants from perturbation theory in r²SCAN, at Γ in one to three of its cells. A carrier that is trapped away from the defect gets a point charge of its own, even in a neutral cell. Where such a neutral has one pair and no spin, the defect's point charge is shifted by the dipole of the ions' moves. With a distant carrier the correction is rough, and can be off by more than the error stated below.", "known_error": "In our tests, mostly on vacancies, H and main-group guests in oxides and nitrides, a site's thermodynamic level in HSE06 moved by 0.05 eV in VASP at the same structures (root mean square), by 0.2 in a cell four times as large, and by 0.2 with 60% more starts, which moved a mean of six sites by 0.1. Most hardly moved, and a few by 1 eV or more. Those starts moved HSE06's vertical levels by 0.4 eV, and formation energies in both HSE06 and r²SCAN by 0.2, apart from two sites in Si₃N₄. Where we compared them, HSE06's gaps of such cells lay from about 1.5 eV under measured ones (SiO₂ and AlN) to about 1 over (Nb₂O₅), so whether a level near an edge is in a real film's gap isn't settled.", "check_against_measurements": "In HSE06, eleven vertical levels in amorphous oxides were 0.9 eV from measured absorption, photoemission and detrapping energies (root mean square), which misses our bar of 0.6, though an absorption also has the attraction that these leave out. The error in a change was 1.2 eV, against 2.1 for predicting none. HSE06's thermodynamic levels in two silicate glasses failed against redox potentials in melts: under 80% of pairs were in order, and changes were worse than predicting none. A melt compensates each charge and these cells don't, and the errors follow the defect's charge, by about 1 eV for each unit.", "definitions": "A level is the Fermi level at which two relaxed charges are equal in energy, whatever barrier lies between them. A vertical level keeps the atoms of its first charge, and has no attraction between electron and hole. Each method's edges are its own highest filled and lowest empty levels of the same cell with nothing added. They can be tail states, and they and the film's own traps can lie on the miscoordinated atoms that a fast quench leaves. U is the level at which a charge gains an electron less that at which it loses one. It is given only at sites where every carrier is on or beside the defect, and the spin on the Ni changes in both steps with no bond between anions made or broken, so its mean needn't be the difference of the mean levels. A carrier counts as spread if under about half of it lies in a sphere of 15 atoms' volume. So small a cell can't hold a shallow, hydrogen-like state. A state with no unpaired electron is spin-restricted. Some vertical levels' final states were also tried with two unpaired electrons, of parallel or opposed spins, and the lowest that is on or beside the defect counts. Each method has its own state of each charge, which is the lowest that it found before any correction, except that one with a spread carrier has to be 0.7 eV lower to count, and one with a carrier trapped elsewhere 0.5 eV. Charges that weren't tried can be lower, as the film itself can trap further carriers. A bond is any contact within 0.45 Å of the covalent radii's sum that no third atom bridges at over 80°. But two cations, or two anions, that have two N or O neighbours in common count as bonded only if they share a filled orbital near the gap. Formation energies have the Fermi level at the method's own valence edge, and exchange atoms with fcc Ni. They leave out what the glass itself gained, where undoing the defect shows a gain. If the Ni held all the change, its formal valence would be the charge. An atom's spin or share is that in its Voronoi cell. Where a state lists contacts between the film's cations, two that have an N or O neighbour in common appear only if they share a filled orbital near the gap. A real bond can be missing from that list.", "charges_tried": ["+4", "+3", "+2", "+1", "0"], "site": "3 of 6", "place_angstrom": [9.55, 1.01, 3.43], "the_host_cells_atoms_by_number_of_bonds_in_r2scan": {"O": {"2": 2, "3": 44, "4": 26}, "Zr": {"5": 1, "6": 14, "7": 17, "8": 4}}, "structure_before_relaxing_made_from_the_r2scan_host": {"lattice_angstrom": [[10.934, -0.122, 0.162], [-0.114, 11.28, 0.072], [0.161, 0.07, 10.862]], "positions_angstrom": {"O1": [3.13, 9.31, 3.2], "O2": [2.6, 5.38, 9.8], "O3": [5.47, 4.79, 5.38], "O4": [10.8, 6.61, 10.31], "O5": [4.55, 7.03, 3.26], "O6": [2.62, 10.76, 8.12], "O7": [4.6, 0.75, 9.43], "O8": [3.43, 4.46, 2.07], "O9": [6.38, 7.21, 7.99], "O10": [10.29, 1.44, 11.53], "O11": [7.09, 6.42, 3.68], "O12": [6.81, 1.28, 4.74], "O13": [9.45, -0.11, 6.65], "O14": [0.7, 9.49, 3.93], "O15": [7.52, 9.7, 7.96], "O16": [8.4, 7.69, 9.93], "O17": [2.09, 2.19, 8.44], "O18": [2.09, 0.56, 2.9], "O19": [9.95, 2.79, 7.47], "O20": [8.09, 10.7, 4.19], "O21": [4.83, 9.09, 8.9], "O22": [7.8, 10.85, 10.19], "O23": [1.36, 7.56, 6.01], "O24": [4.35, 2.72, 0.36], "O25": [3.5, 4.63, 7.32], "O26": [9.49, 7.07, 3.08], "O27": [10.01, 9.75, 10.71], "O28": [7.24, 2.45, 10.12], "O29": [2.85, 8.97, 0.73], "O30": [9.56, 6.37, 6.43], "O31": [8.59, 5.69, 1.14], "O32": [11.3, 3.45, 9.98], "O33": [6.01, 9.33, 2.89], "O34": [0.92, 5.54, 1.14], "O35": [10.4, 11.09, 2.65], "O36": [4.42, 11.37, 4.52], "O37": [10.81, 5.21, 4.39], "O38": [1.76, 3.09, 3.58], "O39": [4.76, 0.81, 1.92], "O40": [8.69, 3.93, 5.16], "O41": [4.44, 7.04, 6.27], "O42": [0.84, 10.7, 6.16], "O43": [-0.87, 3.77, 2.12], "O44": [10.79, 1.36, 4.8], "O45": [3.03, 5.32, 4.55], "O46": [4.48, 3.01, 3.83], "O47": [6.97, 3.86, 3.37], "O48": [7.43, 1.69, 7.17], "O49": [7.08, 4.29, 7.31], "O50": [3.61, 6.7, 0.73], "O51": [1.58, 7.08, 3.39], "O52": [0.49, 8.33, 1.2], "O53": [8.52, -2.15, 1.88], "O54": [2.6, 1.38, 5.91], "O55": [9.32, 8.7, 5.12], "O56": [7.27, 0.68, 1.59], "O57": [3.28, 9.25, 5.98], "O58": [-0.09, 0.63, 8.6], "O59": [2.0, -0.06, 10.96], "O60": [5.85, 5.12, 1.22], "O61": [8.75, 4.98, 9.45], "O62": [4.89, 2.57, 6.55], "O63": [2.16, 8.43, 9.18], "O64": [5.61, 5.13, 9.49], "O65": [1.75, 2.48, 11.95], "O66": [5.15, 10.12, 0.27], "O67": [11.18, 5.35, 8.0], "O68": [6.61, 9.12, 5.47], "O69": [5.36, 10.92, 7.0], "O70": [6.27, 7.72, 11.27], "O71": [10.48, 8.63, 8.12], "O72": [1.26, 3.57, 6.27], "Zr73": [6.75, 3.14, 5.47], "Zr74": [9.7, 6.71, 8.46], "Zr75": [10.09, 10.6, 4.74], "Zr76": [8.11, 3.04, 8.47], "Zr77": [9.52, 7.8, 0.93], "Zr78": [0.22, 1.96, 2.57], "Zr79": [1.01, 1.56, 10.16], "Zr80": [1.61, 5.07, 3.0], "Zr81": [6.15, 0.06, 3.25], "Zr82": [8.96, -0.27, 1.03], "Zr83": [0.53, 1.47, 6.7], "Zr84": [10.26, 4.59, 0.39], "Zr85": [1.49, 9.95, 1.99], "Zr86": [1.77, 4.26, 8.33], "Zr87": [3.31, 3.48, 5.48], "Zr88": [4.24, 4.82, 10.97], "Zr89": [5.41, 5.53, 7.36], "Zr90": [6.99, 5.89, -0.26], "Zr91": [7.69, 8.39, 3.82], "Zr92": [8.64, 5.02, 3.35], "Zr93": [4.13, 0.97, 7.46], "Zr94": [3.44, 10.21, 9.93], "Zr95": [5.26, 5.06, 3.3], "Zr96": [5.36, 8.72, 6.94], "Zr97": [4.59, 8.38, 1.72], "Zr98": [3.38, 2.28, 2.22], "Zr99": [1.96, 7.23, 10.82], "Zr100": [10.34, 4.45, 6.24], "Zr101": [7.32, 11.15, 6.26], "Zr102": [2.62, 10.86, 4.73], "Zr103": [10.79, 7.36, 4.73], "Zr104": [9.37, 10.25, 8.75], "Zr105": [3.12, 7.51, 4.69], "Zr106": [1.57, 9.12, 7.35], "Zr107": [6.62, 9.15, 9.83], "Zr108": [5.93, 1.19, 10.98], "Ni109": [9.55, 1.01, 3.43]}}, "gap_in_hse06_ev": 5.15, "gap_in_r2scan_ev": 3.99, "levels": [{"charges": "+4/+3", "above_valence_edge_in_hse06_ev": 1.68, "below_conduction_edge_in_hse06_ev": 3.47, "above_valence_edge_in_r2scan_ev": 0.29, "notes_on_hse06": ["Here a carrier lies mainly on the film's atoms beyond the defect's first neighbours at charge +4, in a trap that the film has anyway or that the defect made."]}, {"charges": "+3/+2", "above_valence_edge_in_hse06_ev": 0.54, "below_conduction_edge_in_hse06_ev": 4.6, "above_valence_edge_in_r2scan_ev": 0.23, "notes_on_hse06": ["Here the spin changes on the atoms beside the Ni, and hardly on the Ni itself."]}, {"charges": "+2/+1", "above_valence_edge_in_hse06_ev": 2.73, "below_conduction_edge_in_hse06_ev": 2.42, "above_valence_edge_in_r2scan_ev": 1.92}, {"charges": "+1/0", "above_valence_edge_in_hse06_ev": 4.33, "below_conduction_edge_in_hse06_ev": 0.81, "above_valence_edge_in_r2scan_ev": 3.15}, {"charges": "+4/+2", "above_valence_edge_in_hse06_ev": 1.11, "below_conduction_edge_in_hse06_ev": 4.04, "above_valence_edge_in_r2scan_ev": 0.26, "notes_on_hse06": ["Here a carrier lies mainly on the film's atoms beyond the defect's first neighbours at charge +4, in a trap that the film has anyway or that the defect made."]}], "vertical_levels": [{"from_charge": "+3", "to_charge": "+2", "above_valence_edge_in_hse06_ev": 2.31, "below_conduction_edge_in_hse06_ev": 2.83}, {"from_charge": "+2", "to_charge": "+1", "above_valence_edge_in_hse06_ev": 4.08, "below_conduction_edge_in_hse06_ev": 1.06}, {"from_charge": "+1", "to_charge": "+2", "above_valence_edge_in_hse06_ev": 1.52, "below_conduction_edge_in_hse06_ev": 3.62}, {"from_charge": "0", "to_charge": "+1", "above_valence_edge_in_hse06_ev": 2.37, "below_conduction_edge_in_hse06_ev": 2.77}], "u_by_charge_in_hse06_ev": {"+1": 1.61}, "states_in_hse06": [{"charge": "+4", "unpaired_electrons": 2, "carriers": "some trapped elsewhere in the film", "lowest_of_the_charges_tried_at_fermi_levels": "below 1.11 eV", "formation_energy_in_r2scan_ev": -3.88, "correction_included_in_hse06_ev": 1.82, "bonds_of_the_added_Ni": "O at 1.94, O at 1.99, O at 2.06, O at 2.09 Å", "new_bonds_between_anions": ["O1–O36 at 1.44 Å"], "atoms_with_most_spin": [{"atom": "Ni109", "spin": 1.73}], "trapped_pairs": [{"what": "two holes, in a new bond", "mainly_on": [{"atom": "O1", "from_the_added_atom_angstrom": 6.2, "bonds": "O at 1.44, Zr at 2.23, Zr at 2.48, Zr at 2.48, Zr at 2.63 Å"}, {"atom": "O36", "from_the_added_atom_angstrom": 5.4, "bonds": "O at 1.44, Zr at 2.07, Zr at 2.17 Å"}]}], "other_minima": [{"uncorrected_energy_over_this_in_hse06_ev": 0.98, "unpaired_electrons": 4}, {"uncorrected_energy_over_this_in_hse06_ev": 0.98, "unpaired_electrons": 2}, {"uncorrected_energy_over_this_in_hse06_ev": 1.18, "unpaired_electrons": 2}, {"uncorrected_energy_over_this_in_hse06_ev": 1.33, "unpaired_electrons": 4}, {"uncorrected_energy_over_this_in_hse06_ev": 1.83, "unpaired_electrons": 2, "carriers": "on or beside the defect"}], "unpaired_electrons_tried_in_either_method": [0, 2, 4], "starts": {"HSE06": 8, "r²SCAN": 35}, "largest_force_ev_per_angstrom": 0.012, "relaxed_positions_of_atoms_that_moved_over_0.15_angstrom": {"O1": [3.49, 9.52, 3.44], "O12": [6.45, 1.15, 4.78], "O14": [0.86, 9.63, 3.96], "O24": [4.74, 2.76, 0.58], "O28": [7.28, 2.53, 10.3], "O29": [2.86, 8.98, 0.93], "O33": [6.15, 9.26, 2.81], "O36": [4.29, 10.5, 4.13], "O47": [6.95, 3.78, 3.13], "O53": [8.66, -2.12, 1.95], "O69": [5.25, 10.93, 6.9], "Zr85": [1.4, 10.07, 1.94], "Zr97": [4.72, 8.3, 1.66], "Zr102": [2.37, 10.87, 4.83], "Zr108": [5.99, 0.96, 10.95], "Ni109": [6.65, 3.25, 1.28]}}, {"charge": "+3", "unpaired_electrons": 3, "carriers": "on or beside the defect", "formation_energy_in_r2scan_ev": -3.59, "correction_included_in_hse06_ev": 1.25, "bonds_of_the_added_Ni": "O at 1.98, O at 2.01, O at 2.05, O at 2.11, O at 2.16 Å", "atoms_with_most_spin": [{"atom": "Ni109", "spin": 1.75}, {"atom": "O47", "spin": 0.81, "from_the_added_atom_angstrom": 2.1, "bonds": "Ni at 2.11, Zr at 2.21, Zr at 2.40 Å"}, {"atom": "O60", "spin": 0.19, "from_the_added_atom_angstrom": 3.5, "bonds": "Zr at 2.04, Zr at 2.16, Zr at 2.19 Å"}], "other_minima": [{"uncorrected_energy_over_this_in_hse06_ev": 0.09, "unpaired_electrons": 1, "carriers": "some trapped elsewhere in the film"}, {"uncorrected_energy_over_this_in_hse06_ev": 0.15, "unpaired_electrons": 1}, {"uncorrected_energy_over_this_in_hse06_ev": 0.26, "unpaired_electrons": 1}, {"uncorrected_energy_over_this_in_hse06_ev": 0.88, "unpaired_electrons": 1, "carriers": "some trapped elsewhere in the film"}, {"uncorrected_energy_over_this_in_hse06_ev": 2.67, "unpaired_electrons": 3, "carriers": "some trapped elsewhere in the film"}], "unpaired_electrons_tried_in_either_method": [1, 3], "starts": {"HSE06": 7, "r²SCAN": 34}, "largest_force_ev_per_angstrom": 0.02, "relaxed_positions_of_atoms_that_moved_over_0.15_angstrom": {"O3": [5.69, 4.73, 5.36], "O9": [6.46, 7.2, 7.75], "O10": [10.12, 1.41, 11.64], "O12": [7.04, 1.19, 4.88], "O15": [7.56, 9.76, 8.1], "O19": [9.79, 2.78, 7.37], "O20": [8.26, 10.59, 3.59], "O22": [7.82, 10.86, 10.37], "O28": [7.44, 2.54, 10.46], "O32": [11.17, 3.37, 9.93], "O35": [10.57, 11.01, 2.58], "O40": [8.5, 3.96, 4.98], "O43": [-1.1, 3.69, 1.96], "O47": [7.1, 3.79, 2.63], "O48": [7.3, 1.7, 7.47], "O49": [7.12, 4.23, 7.45], "O53": [8.3, -2.4, 1.67], "O56": [7.29, 0.85, 1.71], "O68": [6.64, 9.42, 5.44], "Zr73": [6.76, 3.01, 5.78], "Zr76": [8.2, 3.08, 8.66], "Zr82": [8.89, -0.43, 1.32], "Zr92": [8.7, 5.17, 3.28], "Zr101": [7.28, 11.18, 6.55], "Zr104": [9.42, 10.24, 8.93], "Ni109": [8.27, 2.54, 1.39]}}, {"charge": "+2", "unpaired_electrons": 2, "carriers": "on or beside the defect", "lowest_of_the_charges_tried_at_fermi_levels": "above 1.11 eV and below 2.73 eV", "formation_energy_in_r2scan_ev": -3.36, "correction_included_in_hse06_ev": 0.68, "bonds_of_the_added_Ni": "O at 1.95, O at 2.03, O at 2.05, O at 2.10 Å", "atoms_with_most_spin": [{"atom": "Ni109", "spin": 1.73}], "other_minima": [{"uncorrected_energy_over_this_in_hse06_ev": 0.2, "unpaired_electrons": 2}], "unpaired_electrons_tried_in_either_method": [0, 2], "starts": {"HSE06": 2, "r²SCAN": 20}, "largest_force_ev_per_angstrom": 0.029, "relaxed_positions_of_atoms_that_moved_over_0.15_angstrom": {"O22": [7.61, 10.95, 10.33], "O24": [4.74, 2.76, 0.6], "O28": [7.29, 2.55, 10.33], "O39": [4.75, 0.67, 1.86], "O47": [6.99, 3.81, 3.15], "O56": [7.28, 0.92, 1.71], "Zr108": [5.97, 0.95, 10.95], "Ni109": [6.67, 3.18, 1.33]}}, {"charge": "+1", "unpaired_electrons": 1, "carriers": "on or beside the defect", "lowest_of_the_charges_tried_at_fermi_levels": "above 2.73 eV and below 4.33 eV", "formation_energy_in_r2scan_ev": -1.44, "correction_included_in_hse06_ev": 0.26, "bonds_of_the_added_Ni": "O at 2.00, O at 2.04, O at 2.13 Å", "atoms_with_most_spin": [{"atom": "Ni109", "spin": 0.97}], "other_minima": [{"uncorrected_energy_over_this_in_hse06_ev": 0.13, "unpaired_electrons": 1}], "unpaired_electrons_tried_in_either_method": [1, 3], "starts": {"HSE06": 2, "r²SCAN": 20}, "largest_force_ev_per_angstrom": 0.028, "relaxed_positions_of_atoms_that_moved_over_0.15_angstrom": {"O28": [7.24, 2.56, 10.31], "Ni109": [7.01, 3.19, 1.36]}}, {"charge": "0", "unpaired_electrons": 0, "carriers": "on or beside the defect", "lowest_of_the_charges_tried_at_fermi_levels": "above 4.33 eV", "formation_energy_in_r2scan_ev": 1.71, "bonds_of_the_added_Ni": "O at 1.85, O at 1.85 Å", "other_minima": [{"uncorrected_energy_over_this_in_hse06_ev": 0.2, "unpaired_electrons": 0}, {"uncorrected_energy_over_this_in_hse06_ev": 0.29, "unpaired_electrons": 2, "carriers": "some trapped elsewhere in the film"}], "unpaired_electrons_tried_in_either_method": [0, 2], "starts": {"HSE06": 3, "r²SCAN": 22}, "largest_force_ev_per_angstrom": 0.013, "relaxed_positions_of_atoms_that_moved_over_0.15_angstrom": {"O6": [2.85, 10.66, 8.02], "O9": [6.45, 7.19, 7.71], "O10": [9.98, 0.83, 10.25], "O14": [0.52, 9.43, 3.71], "O15": [7.72, 9.86, 8.16], "O16": [8.29, 7.52, 9.88], "O21": [4.98, 9.02, 8.93], "O22": [7.4, 11.01, 10.48], "O24": [4.2, 2.73, 0.3], "O27": [9.62, 9.58, 10.63], "O35": [10.48, 11.17, 2.37], "O42": [0.95, 10.68, 5.89], "O43": [-1.01, 3.74, 2.04], "O56": [7.39, 0.97, 1.76], "O58": [0.53, 0.22, 8.22], "O65": [1.57, 2.29, 11.88], "O66": [5.01, 10.03, 0.34], "Zr79": [1.02, 1.48, 9.99], "Zr83": [0.61, 1.44, 6.56], "Zr104": [9.56, 10.46, 8.82], "Ni109": [8.58, 2.36, 2.01]}}]}